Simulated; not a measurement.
{"formula": "Sr2Ti2O5", "space_group": "Cc", "property": "electric field gradients and quadrupole couplings", "method": {"name": "r²SCAN+U (U = 1.4 eV on Ti)", "program": "dft", "known_error": "In our tests on 74 crystals, none a known magnet or with a U, 83 quadrupole couplings lay typically 10% from the measured ones, but small ones can be far off, and in four salts with nearly degenerate d orbitals Fe's Mössbauer splittings were mostly 1.6 to 3 times too large."}, "notes": ["The gradients are for atoms at rest. Vzz is the tensor's principal value of largest size. A coupling is the size of eQVzz/h, for the isotope's tabulated quadrupole moment Q (Stone, IAEA, INDC(NDS)-0833, 2021). A site's number counts its element's sites in the structure's order.", "The gradients are those of the magnetic state, whose order, uneven filling of the orbitals or slight distortion can give a site a gradient or an asymmetry that the structure's symmetry forbids. Where it makes a site's atoms differ, the largest is given. An NQR line leaves out the hyperfine field of that order, which would split it.", "The remaining notes are on the crystal's structure and ground state.", "r²SCAN+U can choose the wrong magnetic order, or give one to a crystal that really has none.", "A U can give moments to a compound with one d electron that really has none, as it does the metal SrVO₃, and VO₂, whose ions really pair.", "With a U, an order of the d orbitals can distort a crystal far more than it really does."], "caution": "Some of these results are doubtful; see the notes after them.", "values": {"sites": {"Sr1": {"Vzz_1e21_V_per_m2": -4.02, "asymmetry": 0.71, "isotope": "87Sr", "quadrupole_coupling_size_MHz": 29.6, "highest_NQR_line_MHz": 4.73}, "Sr2": {"Vzz_1e21_V_per_m2": -3.88, "asymmetry": 0.76, "isotope": "87Sr", "quadrupole_coupling_size_MHz": 28.6, "highest_NQR_line_MHz": 4.54}, "Ti1": {"Vzz_1e21_V_per_m2": 4.02, "asymmetry": 0.7, "Vzz_axis": "at 82° to its shortest bond (to O)", "isotope": "49Ti", "quadrupole_coupling_size_MHz": 24.0, "highest_NQR_line_MHz": 4.88}, "Ti2": {"Vzz_1e21_V_per_m2": -3.91, "asymmetry": 0.55, "Vzz_axis": "at 17° to its shortest bond (to O)", "isotope": "49Ti", "quadrupole_coupling_size_MHz": 23.3, "highest_NQR_line_MHz": 4.84}, "O1": {"Vzz_1e21_V_per_m2": 0.41, "asymmetry": 0.74, "isotope": "17O", "quadrupole_coupling_size_MHz": 0.252, "highest_NQR_line_MHz": 0.07}, "O2": {"Vzz_1e21_V_per_m2": 0.49, "asymmetry": 0.53, "isotope": "17O", "quadrupole_coupling_size_MHz": 0.303, "highest_NQR_line_MHz": 0.087}, "O3": {"Vzz_1e21_V_per_m2": -1.78, "asymmetry": 0.45, "isotope": "17O", "quadrupole_coupling_size_MHz": 1.1, "highest_NQR_line_MHz": 0.318}, "O4": {"Vzz_1e21_V_per_m2": 1.87, "asymmetry": 0.91, "isotope": "17O", "quadrupole_coupling_size_MHz": 1.15, "highest_NQR_line_MHz": 0.31}, "O5": {"Vzz_1e21_V_per_m2": -1.7, "asymmetry": 0.44, "isotope": "17O", "quadrupole_coupling_size_MHz": 1.05, "highest_NQR_line_MHz": 0.305}}}, "structure": {"cell": {"a": 16.951, "b": 5.696, "c": 5.593, "beta": 109.23}, "sites": [["Sr", "4a", 0, 0.2329, 0], ["Sr", "4a", 0.2154, 0.2668, 0.2175], ["Ti", "4a", 0.1074, 0.25, 0.6099], ["Ti", "4a", 0.3577, 0.1824, 0.8215], ["O", "4a", 0.102, 0.4917, 0.3604], ["O", "4a", 0.1136, 0.0057, 0.8569], ["O", "4a", 0.245, 0.2818, 0.7524], ["O", "4a", 0.3579, 0.1316, 0.4718], ["O", "4a", 0.4707, 0.2814, 0.9789]], "relaxed_in": "r²SCAN+U (U = 1.4 eV on Ti)", "starting_structure": "a calculated one from the Materials Project"}, "ground_state": {"method": "r²SCAN+U", "program": "dft", "energy_above_hull_meV_per_atom": 60, "magnetic_order": "ferromagnetic", "kind_of_order_is_decided_in_this_method": false}, "notes_on_the_results": {"notes": ["Where the asymmetry is near 1, Vzz's sign and axis say little.", "The remaining notes are on the crystal's structure and ground state.", "The crystal's relaxation began in space group Ima2 with 18 atoms in the primitive cell, and didn't keep that symmetry.", "The lowest calculated mixture of competing phases rests on the fitted energy of Ti, with which that metal's compounds are usually off by 0.1 eV for each of its atoms, and seldom by over 0.3. Alloys and other metal-rich compounds of Ti are left out in r²SCAN+U, and one of them might lower the mixture.", "The magnetic order is undecided, since an order that lay near or below parallel spins in rougher runs has no final run on this structure.", "The electrons with a U may settle in several states, and this is the lowest that a search found in this cell."]}, "run_times": {"this_property": ["r²SCAN+U single point with electric field gradients (18 atoms, 135 k-points, spin-polarised): 52 s on 16 vCPUs (AMD EPYC)."]}}